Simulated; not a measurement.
{"material": "amorphous Mg₀.₈Zn₀.₂O₀.₇₃N₀.₁₈ on GaN", "family": "amorphous insulators on GaN and silicon carbide", "design": {"channel": "GaN", "host": "Mg", "guest": "Zn", "share": 0.2, "nitrogen": 0.2}, "what": "one periodic stack of amorphous Mg₀.₈Zn₀.₂O₀.₇₃N₀.₁₈ and GaN(0001), with two interfaces", "formula": "Ga120Mg63Zn16H18N136O64", "method": "Quenched from the melt with the learned potential PET-MAD, and partly relaxed in r²SCAN with the channel's inner planes held. The barriers use this stack's line-up, HSE06 edges for the channel, and dielectric-dependent PBE0 edges for the vibrating glass. The channel is two mirrored halves, whose backs are capped with hydrogen and face each other across a gap.", "check_against_measurements": {"summary": "Barriers for holes were compared with 18 photoemission values from three groups, mostly of simple oxides on GaN. A change of insulator within one group's values was 0.63 eV off, against 1.03 eV for predicting no change, but among the metal oxides alone it was hardly better than predicting no change. Barriers for electrons failed the same check (1.6 eV off, no better than no change), and oxynitrides, the interface's own dipole and the other properties are unchecked.", "properties": {"barrier for holes": {"bar": "missed, with an error in a change of 0.63 eV, where 0.5 was allowed and predicting no change gives 1.03", "least_change_taken_as_resolved": "0.65 eV"}}, "failed": {"barrier for electrons": "an error in a change of 1.63 eV, against a bar of 0.50 and 1.60 for predicting no change"}}, "caveats": ["The hybrid's gaps of these glasses can miss those of real films by about 2 eV either way. Silica's is 9.9 eV against a measured 8.9 (Afanas'ev and Stesmans, 2000), and MgO's barriers on GaN are 2.3 eV for holes and 0.1 for electrons, against a measured 1.2 and 2.8 (Supardan and colleagues, 2019)."], "why_null": "On GaN, this method put the conduction edge about 3 eV too low for MgO, and 1.5 eV too high for an oxide of Al and Ti, so it gives no barrier for electrons for insulators like those.", "caution": "Some of these results are doubtful; see the notes after them.", "against_photoemission": "This very pair wasn't compared. In the check's MgO on GaN, the insulator's conduction edge over the channel's valence edge is 2.91 eV below one group's measured value, and the barrier for holes is 1.12 eV above one group's measured value. Nitrogen moves the valence edge, and this design may miss by another amount.", "quench_ps": 13.8, "barriers_ev": {"electrons": null, "holes": 0.77}, "r2scan_gap_at_one_k_point_ev": 1.677, "largest_force_left_ev_angstrom": 0.112, "structure_from_learned_potential": {"lattice_angstrom": [[9.567, 5.524, 0.0], [-9.567, 5.524, 0.0], [0.0, 0.0, 49.334]], "sites_fractional": [["Ga", 0.9941, 0.4989, 0.5667], ["Ga", 0.1626, 0.8294, 0.5687], ["Ga", 0.9952, 0.9924, 0.5704], ["Ga", 0.1611, 0.3257, 0.5676], ["Ga", 0.3247, 0.6603, 0.5707], ["Ga", 0.331, 0.1629, 0.5714], ["Ga", 0.4925, 0.4952, 0.5685], ["Ga", 0.6611, 0.8331, 0.569], ["Ga", 0.4933, 0.9924, 0.568], ["Ga", 0.6642, 0.3299, 0.5679], ["Ga", 0.8272, 0.6625, 0.568], ["Ga", 0.8287, 0.1621, 0.5671], ["N", 0.1625, 0.6644, 0.5552], ["N", 0.329, 0.9967, 0.556], ["N", 0.1637, 0.1604, 0.556], ["N", 0.3274, 0.4949, 0.5557], ["N", 0.4935, 0.8268, 0.5557], ["N", 0.497, 0.3306, 0.5562], ["N", 0.6605, 0.6646, 0.5564], ["N", 0.829, 0.9955, 0.5555], ["N", 0.6608, 0.1617, 0.5555], ["N", 0.8267, 0.4968, 0.5548], ["N", 0.9954, 0.8266, 0.5555], ["N", 0.9957, 0.3306, 0.5553], ["Ga", 0.1671, 0.6672, 0.5161], ["Ga", 0.3326, 0.0, 0.5165], ["Ga", 0.1666, 0.1654, 0.5167], ["Ga", 0.3327, 0.4999, 0.5163], ["Ga", 0.4991, 0.8321, 0.5163], ["Ga", 0.499, 0.3326, 0.5165], ["Ga", 0.6658, 0.6666, 0.5164], ["Ga", 0.8332, 0.999, 0.5162], ["Ga", 0.6658, 0.1659, 0.5159], ["Ga", 0.8324, 0.4998, 0.5155], ["Ga", 0.9999, 0.8329, 0.5163], ["Ga", 0.9999, 0.333, 0.5158], ["N", 0.0, 0.5, 0.5031], ["N", 0.1667, 0.8333, 0.5031], ["N", 0.0, 0.0, 0.5031], ["N", 0.1667, 0.3333, 0.5031], ["N", 0.3333, 0.6667, 0.5031], ["N", 0.3333, 0.1667, 0.5031], ["N", 0.5, 0.5, 0.5031], ["N", 0.6667, 0.8333, 0.5031], ["N", 0.5, 0.0, 0.5031], ["N", 0.6667, 0.3333, 0.5031], ["N", 0.8333, 0.6667, 0.5031], ["N", 0.8333, 0.1667, 0.5031], ["Ga", 0.0, 0.5, 0.4634], ["Ga", 0.1667, 0.8333, 0.4634], ["Ga", 0.0, 0.0, 0.4634], ["Ga", 0.1667, 0.3333, 0.4634], ["Ga", 0.3333, 0.6667, 0.4634], ["Ga", 0.3333, 0.1667, 0.4634], ["Ga", 0.5, 0.5, 0.4634], ["Ga", 0.6667, 0.8333, 0.4634], ["Ga", 0.5, 0.0, 0.4634], ["Ga", 0.6667, 0.3333, 0.4634], ["Ga", 0.8333, 0.6667, 0.4634], ["Ga", 0.8333, 0.1667, 0.4634], ["N", 0.1667, 0.6667, 0.4505], ["N", 0.3333, 1.0, 0.4505], ["N", 0.1667, 0.1667, 0.4505], ["N", 0.3333, 0.5, 0.4505], ["N", 0.5, 0.8333, 0.4505], ["N", 0.5, 0.3333, 0.4505], ["N", 0.6667, 0.6667, 0.4505], ["N", 0.8333, 1.0, 0.4505], ["N", 0.6667, 0.1667, 0.4505], ["N", 0.8333, 0.5, 0.4505], ["N", 0.0, 0.8333, 0.4505], ["N", 1.0, 0.3333, 0.4505], ["Ga", 0.1667, 0.6667, 0.4108], ["Ga", 0.3333, 1.0, 0.4108], ["Ga", 0.1667, 0.1667, 0.4108], ["Ga", 0.3333, 0.5, 0.4108], ["Ga", 0.5, 0.8333, 0.4108], ["Ga", 0.5, 0.3333, 0.4108], ["Ga", 0.6667, 0.6667, 0.4108], ["Ga", 0.8333, 1.0, 0.4108], ["Ga", 0.6667, 0.1667, 0.4108], ["Ga", 0.8333, 0.5, 0.4108], ["Ga", 0.0, 0.8333, 0.4108], ["Ga", 1.0, 0.3333, 0.4108], ["N", 0.0, 0.5, 0.3978], ["N", 0.1667, 0.8333, 0.3978], ["N", 0.0, 0.0, 0.3978], ["N", 0.1667, 0.3333, 0.3978], ["N", 0.3333, 0.6667, 0.3978], ["N", 0.3333, 0.1667, 0.3978], ["N", 0.5, 0.5, 0.3978], ["N", 0.6667, 0.8333, 0.3978], ["N", 0.5, 0.0, 0.3978], ["N", 0.6667, 0.3333, 0.3978], ["N", 0.8333, 0.6667, 0.3978], ["N", 0.8333, 0.1667, 0.3978], ["Ga", 0.0, 0.5, 0.3582], ["Ga", 0.1667, 0.8333, 0.3582], ["Ga", 0.0, 0.0, 0.3582], ["Ga", 0.1667, 0.3333, 0.3582], ["Ga", 0.3333, 0.6667, 0.3582], ["Ga", 0.3333, 0.1667, 0.3582], ["Ga", 0.5, 0.5, 0.3582], ["Ga", 0.6667, 0.8333, 0.3582], ["Ga", 0.5, 0.0, 0.3582], ["Ga", 0.6667, 0.3333, 0.3582], ["Ga", 0.8333, 0.6667, 0.3582], ["Ga", 0.8333, 0.1667, 0.3582], ["N", 0.1667, 0.6667, 0.3452], ["N", 0.3333, 1.0, 0.3452], ["N", 0.1667, 0.1667, 0.3452], ["N", 0.3333, 0.5, 0.3452], ["N", 0.5, 0.8333, 0.3452], ["N", 0.5, 0.3333, 0.3452], ["N", 0.6667, 0.6667, 0.3452], ["N", 0.8333, 1.0, 0.3452], ["N", 0.6667, 0.1667, 0.3452], ["N", 0.8333, 0.5, 0.3452], ["N", 0.0, 0.8333, 0.3452], ["N", 1.0, 0.3333, 0.3452], ["H", 0.3333, 1.0, 0.3245], ["H", 0.1667, 0.1667, 0.3245], ["H", 0.3333, 0.5, 0.3245], ["H", 0.5, 0.8333, 0.3245], ["H", 0.6667, 0.6667, 0.3245], ["H", 0.6667, 0.1667, 0.3245], ["H", 0.8333, 0.5, 0.3245], ["H", 0.0, 0.8333, 0.3245], ["H", 1.0, 0.3333, 0.3245], ["Ga", 0.0028, 0.4938, 0.9987], ["Ga", 0.1683, 0.8293, 0.9998], ["Ga", 0.9987, 0.9979, 0.9977], ["Ga", 0.1691, 0.3312, 0.0003], ["Ga", 0.3374, 0.6676, 0.0002], ["Ga", 0.3345, 0.1664, 0.0004], ["Ga", 0.5029, 0.5002, 0.0014], ["Ga", 0.6693, 0.8325, 0.0027], ["Ga", 0.5006, 0.0009, 0.0003], ["Ga", 0.6689, 0.3294, 0.9997], ["Ga", 0.8381, 0.6637, 0.001], ["Ga", 0.835, 0.1634, 0.9973], ["N", 0.167, 0.6629, 0.0124], ["N", 0.3323, 0.998, 0.0128], ["N", 0.1669, 0.1637, 0.0128], ["N", 0.3353, 0.4999, 0.0133], ["N", 0.5009, 0.8341, 0.0136], ["N", 0.5025, 0.3316, 0.0129], ["N", 0.6711, 0.6646, 0.0139], ["N", 0.8366, 0.9998, 0.0135], ["N", 0.6684, 0.1649, 0.013], ["N", 0.8368, 0.4957, 0.0125], ["N", 0.0033, 0.8325, 0.0126], ["N", 0.0016, 0.3303, 0.0127], ["Ga", 0.1663, 0.6659, 0.0523], ["Ga", 0.3332, 0.9997, 0.0525], ["Ga", 0.1661, 0.1658, 0.0523], ["Ga", 0.3332, 0.4999, 0.0527], ["Ga", 0.4999, 0.8336, 0.0529], ["Ga", 0.5006, 0.3328, 0.0526], ["Ga", 0.6675, 0.6664, 0.0532], ["Ga", 0.8349, 0.0013, 0.0525], ["Ga", 0.6676, 0.1665, 0.0522], ["Ga", 0.834, 0.4991, 0.0523], ["Ga", 0.0007, 0.8342, 0.0522], ["Ga", 0.9996, 0.3326, 0.0521], ["N", 0.0, 0.5, 0.0656], ["N", 0.1667, 0.8333, 0.0656], ["N", 0.0, 0.0, 0.0656], ["N", 0.1667, 0.3333, 0.0656], ["N", 0.3333, 0.6667, 0.0656], ["N", 0.3333, 0.1667, 0.0656], ["N", 0.5, 0.5, 0.0656], ["N", 0.6667, 0.8333, 0.0656], ["N", 0.5, 0.0, 0.0656], ["N", 0.6667, 0.3333, 0.0656], ["N", 0.8333, 0.6667, 0.0656], ["N", 0.8333, 0.1667, 0.0656], ["Ga", 0.0, 0.5, 0.1053], ["Ga", 0.1667, 0.8333, 0.1053], ["Ga", 0.0, 0.0, 0.1053], ["Ga", 0.1667, 0.3333, 0.1053], ["Ga", 0.3333, 0.6667, 0.1053], ["Ga", 0.3333, 0.1667, 0.1053], ["Ga", 0.5, 0.5, 0.1053], ["Ga", 0.6667, 0.8333, 0.1053], ["Ga", 0.5, 0.0, 0.1053], ["Ga", 0.6667, 0.3333, 0.1053], ["Ga", 0.8333, 0.6667, 0.1053], ["Ga", 0.8333, 0.1667, 0.1053], ["N", 0.1667, 0.6667, 0.1183], ["N", 0.3333, 1.0, 0.1183], ["N", 0.1667, 0.1667, 0.1183], ["N", 0.3333, 0.5, 0.1183], ["N", 0.5, 0.8333, 0.1183], ["N", 0.5, 0.3333, 0.1183], ["N", 0.6667, 0.6667, 0.1183], ["N", 0.8333, 1.0, 0.1183], ["N", 0.6667, 0.1667, 0.1183], ["N", 0.8333, 0.5, 0.1183], ["N", 0.0, 0.8333, 0.1183], ["N", 1.0, 0.3333, 0.1183], ["Ga", 0.1667, 0.6667, 0.1579], ["Ga", 0.3333, 1.0, 0.1579], ["Ga", 0.1667, 0.1667, 0.1579], ["Ga", 0.3333, 0.5, 0.1579], ["Ga", 0.5, 0.8333, 0.1579], ["Ga", 0.5, 0.3333, 0.1579], ["Ga", 0.6667, 0.6667, 0.1579], ["Ga", 0.8333, 1.0, 0.1579], ["Ga", 0.6667, 0.1667, 0.1579], ["Ga", 0.8333, 0.5, 0.1579], ["Ga", 0.0, 0.8333, 0.1579], ["Ga", 1.0, 0.3333, 0.1579], ["N", 0.0, 0.5, 0.1709], ["N", 0.1667, 0.8333, 0.1709], ["N", 0.0, 0.0, 0.1709], ["N", 0.1667, 0.3333, 0.1709], ["N", 0.3333, 0.6667, 0.1709], ["N", 0.3333, 0.1667, 0.1709], ["N", 0.5, 0.5, 0.1709], ["N", 0.6667, 0.8333, 0.1709], ["N", 0.5, 0.0, 0.1709], ["N", 0.6667, 0.3333, 0.1709], ["N", 0.8333, 0.6667, 0.1709], ["N", 0.8333, 0.1667, 0.1709], ["Ga", 0.0, 0.5, 0.2106], ["Ga", 0.1667, 0.8333, 0.2106], ["Ga", 0.0, 0.0, 0.2106], ["Ga", 0.1667, 0.3333, 0.2106], ["Ga", 0.3333, 0.6667, 0.2106], ["Ga", 0.3333, 0.1667, 0.2106], ["Ga", 0.5, 0.5, 0.2106], ["Ga", 0.6667, 0.8333, 0.2106], ["Ga", 0.5, 0.0, 0.2106], ["Ga", 0.6667, 0.3333, 0.2106], ["Ga", 0.8333, 0.6667, 0.2106], ["Ga", 0.8333, 0.1667, 0.2106], ["N", 0.1667, 0.6667, 0.2236], ["N", 0.3333, 1.0, 0.2236], ["N", 0.1667, 0.1667, 0.2236], ["N", 0.3333, 0.5, 0.2236], ["N", 0.5, 0.8333, 0.2236], ["N", 0.5, 0.3333, 0.2236], ["N", 0.6667, 0.6667, 0.2236], ["N", 0.8333, 1.0, 0.2236], ["N", 0.6667, 0.1667, 0.2236], ["N", 0.8333, 0.5, 0.2236], ["N", 0.0, 0.8333, 0.2236], ["N", 1.0, 0.3333, 0.2236], ["H", 0.3333, 1.0, 0.2442], ["H", 0.1667, 0.1667, 0.2442], ["H", 0.3333, 0.5, 0.2442], ["H", 0.5, 0.8333, 0.2442], ["H", 0.6667, 0.6667, 0.2442], ["H", 0.6667, 0.1667, 0.2442], ["H", 0.8333, 0.5, 0.2442], ["H", 0.0, 0.8333, 0.2442], ["H", 1.0, 0.3333, 0.2442], ["Zn", 0.0006, 0.3697, 0.8374], ["Mg", 0.7676, 0.396, 0.8874], ["O", 0.7172, 0.849, 0.8169], ["Mg", 0.5489, 0.5721, 0.7422], ["Mg", 0.1929, 0.5031, 0.946], ["O", 0.1458, 0.5699, 0.7004], ["O", 0.3348, 0.8303, 0.6643], ["Mg", 0.237, 0.8803, 0.8893], ["Mg", 0.0082, 0.1719, 0.9458], ["N", 0.4283, 0.8152, 0.8157], ["Mg", 0.0681, 0.2804, 0.6707], ["O", 0.167, 0.708, 0.8531], ["Mg", 0.2771, 0.157, 0.6817], ["Mg", 0.1614, 0.8308, 0.6758], ["Mg", 0.0665, 0.9625, 0.726], ["O", 0.0111, 0.4907, 0.9597], ["Mg", 0.978, 0.4097, 0.7239], ["Zn", 0.1098, 0.952, 0.8546], ["O", 0.1746, 0.8244, 0.7961], ["O", 0.1606, 0.8265, 0.6076], ["Mg", 0.4941, 0.4845, 0.8473], ["Mg", 0.2866, 0.6259, 0.8331], ["O", 0.7222, 0.6364, 0.7139], ["Mg", 0.3016, 0.8823, 0.8311], ["O", 0.8973, 0.5565, 0.9111], ["O", 0.9704, 0.2484, 0.7049], ["Zn", 0.0415, 0.0371, 0.9003], ["Mg", 0.1376, 0.4811, 0.6189], ["Mg", 0.2064, 0.3923, 0.7864], ["N", 0.8678, 0.63, 0.8052], ["Mg", 0.8823, 0.1986, 0.8841], ["Mg", 0.3683, 0.2148, 0.8318], ["O", 0.9607, 0.1826, 0.8431], ["O", 0.0055, 0.3864, 0.649], ["N", 0.6868, 0.5224, 0.8694], ["N", 0.3414, 0.1633, 0.6099], ["O", 0.7774, 0.7697, 0.6605], ["Mg", 0.5102, 0.6677, 0.945], ["Mg", 0.3466, 0.8354, 0.9419], ["Mg", 0.7664, 0.497, 0.7312], ["Mg", 0.3693, 0.668, 0.8963], ["Zn", 0.4243, 0.3504, 0.7805], ["O", 0.45, 0.6369, 0.7141], ["Mg", 0.0543, 0.6422, 0.8194], ["O", 0.5687, 0.9666, 0.7646], ["Mg", 0.5278, 0.8324, 0.7345], ["O", 0.8423, 0.6563, 0.9628], ["O", 0.267, 0.3116, 0.6633], ["Mg", 0.3252, 0.8226, 0.6229], ["Zn", 0.6771, 0.8323, 0.8963], ["Mg", 0.153, 0.7055, 0.7276], ["Mg", 0.3389, 0.6648, 0.6835], ["Mg", 0.7009, 0.4405, 0.7907], ["O", 0.6363, 0.1481, 0.6514], ["Mg", 0.8379, 0.3234, 0.6232], ["O", 0.344, 0.6728, 0.9625], ["Mg", 0.668, 0.4984, 0.9476], ["O", 0.9979, 0.9578, 0.8261], ["Mg", 0.0575, 0.5883, 0.8855], ["Mg", 0.6263, 0.7438, 0.6873], ["O", 0.489, 0.4935, 0.6075], ["O", 0.3812, 0.0676, 0.7667], ["O", 0.4518, 0.1418, 0.6939], ["O", 0.3355, 0.1676, 0.9619], ["O", 0.5342, 0.3898, 0.8157], ["Mg", 0.1602, 0.9957, 0.6221], ["O", 0.4719, 0.6394, 0.6604], ["N", 0.6969, 0.9726, 0.8714], ["O", 0.8129, 0.6484, 0.6065], ["O", 0.1789, 0.334, 0.9625], ["O", 0.6025, 0.429, 0.7563], ["O", 0.7635, 0.3096, 0.7801], ["O", 0.9805, 0.8774, 0.7629], ["Mg", 0.5922, 0.1452, 0.7701], ["Mg", 0.9868, 0.5039, 0.6751], ["O", 0.9666, 0.5824, 0.7442], ["Mg", 0.5737, 0.0266, 0.8971], ["Mg", 0.8101, 0.8146, 0.6216], ["O", 0.3199, 0.7435, 0.7464], ["O", 0.8134, 0.4173, 0.6989], ["Mg", 0.8197, 0.8129, 0.9493], ["N", 0.6855, 0.6923, 0.9171], ["Mg", 0.9875, 0.6647, 0.6208], ["N", 0.0381, 0.8715, 0.8909], ["O", 0.9353, 0.3983, 0.8709], ["N", 0.0926, 0.3802, 0.7534], ["O", 0.496, 0.0034, 0.9624], ["Mg", 0.1898, 0.0132, 0.7857], ["N", 0.1086, 0.4886, 0.8095], ["Mg", 0.6554, 0.9834, 0.951], ["O", 0.669, 0.3322, 0.9614], ["Mg", 0.8245, 0.3186, 0.9437], ["O", 0.6454, 0.7659, 0.7571], ["O", 0.6521, 0.8336, 0.6081], ["O", 0.6739, 0.33, 0.6063], ["O", 0.1464, 0.3165, 0.606], ["O", 0.6195, 0.4426, 0.6605], ["Mg", 0.3623, 0.8698, 0.777], ["O", 0.8239, 0.1605, 0.6051], ["N", 0.312, 0.6509, 0.6084], ["N", 0.9963, 0.9905, 0.9588], ["Zn", 0.3084, 0.3092, 0.6207], ["Mg", 0.8606, 0.8195, 0.8005], ["N", 0.2401, 0.2136, 0.7984], ["Zn", 0.0922, 0.1676, 0.8216], ["O", 0.1804, 0.8828, 0.7152], ["Zn", 0.1642, 0.9927, 0.9526], ["O", 0.5164, 0.8432, 0.9182], ["Mg", 0.8075, 0.8081, 0.7377], ["O", 0.9803, 0.4991, 0.6041], ["Mg", 0.7929, 0.6144, 0.6772], ["O", 0.3389, 0.5027, 0.918], ["O", 0.3659, 0.5647, 0.8619], ["O", 0.901, 0.9452, 0.7095], ["Mg", 0.8422, 0.9803, 0.8434], ["Zn", 0.5692, 0.8801, 0.8419], ["O", 0.9829, 0.6648, 0.6611], ["Mg", 0.3503, 0.3465, 0.945], ["Mg", 0.3938, 0.1818, 0.8878], ["Mg", 0.5918, 0.8363, 0.7887], ["Mg", 0.6482, 0.4796, 0.6207], ["Mg", 0.2426, 0.3669, 0.8863], ["Mg", 0.2874, 0.554, 0.7409], ["Mg", 0.3453, 0.0714, 0.728], ["Zn", 0.9612, 0.3864, 0.78], ["Mg", 0.6369, 0.2882, 0.679], ["Mg", 0.498, 0.1703, 0.9428], ["N", 0.9841, 0.9766, 0.6077], ["N", 0.0562, 0.2091, 0.904], ["Mg", 0.9776, 0.1415, 0.6202], ["Zn", 0.7773, 0.5804, 0.8377], ["N", 0.3133, 0.0354, 0.8541], ["O", 0.4932, 0.3324, 0.9182], ["O", 0.2179, 0.7035, 0.9096], ["Zn", 0.9525, 0.9401, 0.6694], ["Zn", 0.5621, 0.5093, 0.8995], ["Mg", 0.0062, 0.6538, 0.9445], ["Zn", 0.5039, 0.9964, 0.6786], ["O", 0.9192, 0.0921, 0.6582], ["Zn", 0.4561, 0.4628, 0.6659], ["O", 0.1446, 0.9872, 0.6624], ["Zn", 0.108, 0.2451, 0.7318], ["Mg", 0.6638, 0.0102, 0.6238], ["O", 0.4919, 0.9861, 0.6063], ["O", 0.3837, 0.4935, 0.7669], ["O", 0.7226, 0.2196, 0.9065], ["O", 0.6638, 0.8245, 0.9654], ["Mg", 0.4834, 0.66, 0.6213], ["Mg", 0.8454, 0.6904, 0.8948], ["Mg", 0.0, 0.7143, 0.7729], ["N", 0.8314, 0.1586, 0.9596], ["Mg", 0.8243, 0.0621, 0.6948], ["O", 0.6179, 0.9261, 0.6976], ["O", 0.5085, 0.5044, 0.9639], ["O", 0.2139, 0.1551, 0.7209], ["Mg", 0.5134, 0.16, 0.6214], ["O", 0.359, 0.3111, 0.8657], ["O", 0.4008, 0.0309, 0.9103], ["O", 0.1737, 0.8243, 0.9607]]}, "structure_after_r2scan": {"lattice_angstrom": [[9.567, 5.524, 0.0], [-9.567, 5.524, 0.0], [0.0, 0.0, 49.334]], "sites_fractional": [["Ga", 0.9956, 0.5022, 0.5666], ["Ga", 0.1649, 0.833, 0.5688], ["Ga", 0.9974, 0.9957, 0.5704], ["Ga", 0.1632, 0.3294, 0.5676], ["Ga", 0.3266, 0.6641, 0.5707], ["Ga", 0.3336, 0.167, 0.5715], ["Ga", 0.4946, 0.4989, 0.5685], ["Ga", 0.6632, 0.8367, 0.569], ["Ga", 0.4959, 0.9962, 0.5682], ["Ga", 0.6664, 0.3335, 0.5679], ["Ga", 0.8292, 0.6657, 0.568], ["Ga", 0.8308, 0.166, 0.5671], ["N", 0.164, 0.6676, 0.5552], ["N", 0.3314, 0.0, 0.5562], ["N", 0.1659, 0.1641, 0.5561], ["N", 0.3294, 0.4982, 0.5558], ["N", 0.4958, 0.8307, 0.5558], ["N", 0.4992, 0.3342, 0.5562], ["N", 0.6626, 0.668, 0.5565], ["N", 0.8309, 0.9992, 0.5556], ["N", 0.6627, 0.1651, 0.5556], ["N", 0.8284, 0.4999, 0.5547], ["N", 0.9974, 0.8296, 0.5556], ["N", 0.9977, 0.334, 0.5554], ["Ga", 0.1673, 0.6676, 0.5161], ["Ga", 0.3329, 0.0004, 0.5165], ["Ga", 0.1669, 0.1658, 0.5167], ["Ga", 0.3328, 0.5002, 0.5163], ["Ga", 0.4993, 0.8326, 0.5164], ["Ga", 0.4992, 0.333, 0.5165], ["Ga", 0.6661, 0.6671, 0.5164], ["Ga", 0.8334, 0.9994, 0.5162], ["Ga", 0.6659, 0.1663, 0.5159], ["Ga", 0.8326, 0.5002, 0.5155], ["Ga", 0.0001, 0.8332, 0.5163], ["Ga", 0.0002, 0.3335, 0.5158], ["N", 0.0, 0.5, 0.5031], ["N", 0.1667, 0.8333, 0.5031], ["N", 0.0, 0.0, 0.5031], ["N", 0.1667, 0.3333, 0.5031], ["N", 0.3333, 0.6667, 0.5031], ["N", 0.3333, 0.1667, 0.5031], ["N", 0.5, 0.5, 0.5031], ["N", 0.6667, 0.8333, 0.5031], ["N", 0.5, 0.0, 0.5031], ["N", 0.6667, 0.3333, 0.5031], ["N", 0.8333, 0.6667, 0.5031], ["N", 0.8333, 0.1667, 0.5031], ["Ga", 0.0, 0.5, 0.4634], ["Ga", 0.1667, 0.8333, 0.4634], ["Ga", 0.0, 0.0, 0.4634], ["Ga", 0.1667, 0.3333, 0.4634], ["Ga", 0.3333, 0.6667, 0.4634], ["Ga", 0.3333, 0.1667, 0.4634], ["Ga", 0.5, 0.5, 0.4634], ["Ga", 0.6667, 0.8333, 0.4634], ["Ga", 0.5, 0.0, 0.4634], ["Ga", 0.6667, 0.3333, 0.4634], ["Ga", 0.8333, 0.6667, 0.4634], ["Ga", 0.8333, 0.1667, 0.4634], ["N", 0.1667, 0.6667, 0.4505], ["N", 0.3333, 1.0, 0.4505], ["N", 0.1667, 0.1667, 0.4505], ["N", 0.3333, 0.5, 0.4505], ["N", 0.5, 0.8333, 0.4505], ["N", 0.5, 0.3333, 0.4505], ["N", 0.6667, 0.6667, 0.4505], ["N", 0.8333, 1.0, 0.4505], ["N", 0.6667, 0.1667, 0.4505], ["N", 0.8333, 0.5, 0.4505], ["N", 0.0, 0.8333, 0.4505], ["N", 1.0, 0.3333, 0.4505], ["Ga", 0.1667, 0.6667, 0.4108], ["Ga", 0.3333, 1.0, 0.4108], ["Ga", 0.1667, 0.1667, 0.4108], ["Ga", 0.3333, 0.5, 0.4108], ["Ga", 0.5, 0.8333, 0.4108], ["Ga", 0.5, 0.3333, 0.4108], ["Ga", 0.6667, 0.6667, 0.4108], ["Ga", 0.8333, 1.0, 0.4108], ["Ga", 0.6667, 0.1667, 0.4108], ["Ga", 0.8333, 0.5, 0.4108], ["Ga", 0.0, 0.8333, 0.4108], ["Ga", 1.0, 0.3333, 0.4108], ["N", 0.0, 0.5, 0.3978], ["N", 0.1667, 0.8333, 0.3978], ["N", 0.0, 0.0, 0.3978], ["N", 0.1667, 0.3333, 0.3978], ["N", 0.3333, 0.6667, 0.3978], ["N", 0.3333, 0.1667, 0.3978], ["N", 0.5, 0.5, 0.3978], ["N", 0.6667, 0.8333, 0.3978], ["N", 0.5, 0.0, 0.3978], ["N", 0.6667, 0.3333, 0.3978], ["N", 0.8333, 0.6667, 0.3978], ["N", 0.8333, 0.1667, 0.3978], ["Ga", 0.0, 0.5, 0.3582], ["Ga", 0.1667, 0.8333, 0.3582], ["Ga", 0.0, 0.0, 0.3582], ["Ga", 0.1667, 0.3333, 0.3582], ["Ga", 0.3333, 0.6667, 0.3582], ["Ga", 0.3333, 0.1667, 0.3582], ["Ga", 0.5, 0.5, 0.3582], ["Ga", 0.6667, 0.8333, 0.3582], ["Ga", 0.5, 0.0, 0.3582], ["Ga", 0.6667, 0.3333, 0.3582], ["Ga", 0.8333, 0.6667, 0.3582], ["Ga", 0.8333, 0.1667, 0.3582], ["N", 0.1667, 0.6667, 0.3452], ["N", 0.3333, 1.0, 0.3452], ["N", 0.1667, 0.1667, 0.3452], ["N", 0.3333, 0.5, 0.3452], ["N", 0.5, 0.8333, 0.3452], ["N", 0.5, 0.3333, 0.3452], ["N", 0.6667, 0.6667, 0.3452], ["N", 0.8333, 1.0, 0.3452], ["N", 0.6667, 0.1667, 0.3452], ["N", 0.8333, 0.5, 0.3452], ["N", 0.0, 0.8333, 0.3452], ["N", 1.0, 0.3333, 0.3452], ["H", 0.3333, 1.0, 0.3245], ["H", 0.1667, 0.1667, 0.3245], ["H", 0.3333, 0.5, 0.3245], ["H", 0.5, 0.8333, 0.3245], ["H", 0.6667, 0.6667, 0.3245], ["H", 0.6667, 0.1667, 0.3245], ["H", 0.8333, 0.5, 0.3245], ["H", 0.0, 0.8333, 0.3245], ["H", 1.0, 0.3333, 0.3245], ["Ga", 0.0034, 0.496, 0.9987], ["Ga", 0.1689, 0.832, 0.9998], ["Ga", 0.9992, 1.0, 0.9978], ["Ga", 0.1699, 0.3336, 0.0005], ["Ga", 0.3381, 0.6702, 0.0002], ["Ga", 0.3345, 0.1686, 0.0002], ["Ga", 0.503, 0.5026, 0.0016], ["Ga", 0.6692, 0.8339, 0.003], ["Ga", 0.5008, 0.0029, 0.0006], ["Ga", 0.6697, 0.3309, 0.0001], ["Ga", 0.8377, 0.6652, 0.0011], ["Ga", 0.8358, 0.1649, 0.9974], ["N", 0.1676, 0.6652, 0.0123], ["N", 0.3327, 0.0004, 0.0128], ["N", 0.1677, 0.166, 0.0128], ["N", 0.3359, 0.5024, 0.0133], ["N", 0.5011, 0.8361, 0.0137], ["N", 0.503, 0.3336, 0.0128], ["N", 0.6714, 0.6662, 0.014], ["N", 0.837, 0.0012, 0.0136], ["N", 0.6691, 0.1665, 0.0131], ["N", 0.8376, 0.4977, 0.0125], ["N", 0.0035, 0.8338, 0.0126], ["N", 0.0024, 0.3325, 0.0126], ["Ga", 0.1662, 0.6661, 0.0522], ["Ga", 0.3331, 0.0, 0.0525], ["Ga", 0.1661, 0.1661, 0.0523], ["Ga", 0.3332, 0.5002, 0.0527], ["Ga", 0.4998, 0.8339, 0.053], ["Ga", 0.5005, 0.333, 0.0526], ["Ga", 0.6675, 0.6666, 0.0532], ["Ga", 0.8351, 0.0015, 0.0525], ["Ga", 0.6677, 0.1666, 0.0524], ["Ga", 0.8342, 0.4994, 0.0524], ["Ga", 0.0007, 0.8344, 0.0522], ["Ga", 0.9996, 0.3328, 0.0521], ["N", 0.0, 0.5, 0.0656], ["N", 0.1667, 0.8333, 0.0656], ["N", 0.0, 0.0, 0.0656], ["N", 0.1667, 0.3333, 0.0656], ["N", 0.3333, 0.6667, 0.0656], ["N", 0.3333, 0.1667, 0.0656], ["N", 0.5, 0.5, 0.0656], ["N", 0.6667, 0.8333, 0.0656], ["N", 0.5, 0.0, 0.0656], ["N", 0.6667, 0.3333, 0.0656], ["N", 0.8333, 0.6667, 0.0656], ["N", 0.8333, 0.1667, 0.0656], ["Ga", 0.0, 0.5, 0.1053], ["Ga", 0.1667, 0.8333, 0.1053], ["Ga", 0.0, 0.0, 0.1053], ["Ga", 0.1667, 0.3333, 0.1053], ["Ga", 0.3333, 0.6667, 0.1053], ["Ga", 0.3333, 0.1667, 0.1053], ["Ga", 0.5, 0.5, 0.1053], ["Ga", 0.6667, 0.8333, 0.1053], ["Ga", 0.5, 0.0, 0.1053], ["Ga", 0.6667, 0.3333, 0.1053], ["Ga", 0.8333, 0.6667, 0.1053], ["Ga", 0.8333, 0.1667, 0.1053], ["N", 0.1667, 0.6667, 0.1183], ["N", 0.3333, 1.0, 0.1183], ["N", 0.1667, 0.1667, 0.1183], ["N", 0.3333, 0.5, 0.1183], ["N", 0.5, 0.8333, 0.1183], ["N", 0.5, 0.3333, 0.1183], ["N", 0.6667, 0.6667, 0.1183], ["N", 0.8333, 1.0, 0.1183], ["N", 0.6667, 0.1667, 0.1183], ["N", 0.8333, 0.5, 0.1183], ["N", 0.0, 0.8333, 0.1183], ["N", 1.0, 0.3333, 0.1183], ["Ga", 0.1667, 0.6667, 0.1579], ["Ga", 0.3333, 1.0, 0.1579], ["Ga", 0.1667, 0.1667, 0.1579], ["Ga", 0.3333, 0.5, 0.1579], ["Ga", 0.5, 0.8333, 0.1579], ["Ga", 0.5, 0.3333, 0.1579], ["Ga", 0.6667, 0.6667, 0.1579], ["Ga", 0.8333, 1.0, 0.1579], ["Ga", 0.6667, 0.1667, 0.1579], ["Ga", 0.8333, 0.5, 0.1579], ["Ga", 0.0, 0.8333, 0.1579], ["Ga", 1.0, 0.3333, 0.1579], ["N", 0.0, 0.5, 0.1709], ["N", 0.1667, 0.8333, 0.1709], ["N", 0.0, 0.0, 0.1709], ["N", 0.1667, 0.3333, 0.1709], ["N", 0.3333, 0.6667, 0.1709], ["N", 0.3333, 0.1667, 0.1709], ["N", 0.5, 0.5, 0.1709], ["N", 0.6667, 0.8333, 0.1709], ["N", 0.5, 0.0, 0.1709], ["N", 0.6667, 0.3333, 0.1709], ["N", 0.8333, 0.6667, 0.1709], ["N", 0.8333, 0.1667, 0.1709], ["Ga", 0.0, 0.5, 0.2106], ["Ga", 0.1667, 0.8333, 0.2106], ["Ga", 0.0, 0.0, 0.2106], ["Ga", 0.1667, 0.3333, 0.2106], ["Ga", 0.3333, 0.6667, 0.2106], ["Ga", 0.3333, 0.1667, 0.2106], ["Ga", 0.5, 0.5, 0.2106], ["Ga", 0.6667, 0.8333, 0.2106], ["Ga", 0.5, 0.0, 0.2106], ["Ga", 0.6667, 0.3333, 0.2106], ["Ga", 0.8333, 0.6667, 0.2106], ["Ga", 0.8333, 0.1667, 0.2106], ["N", 0.1667, 0.6667, 0.2236], ["N", 0.3333, 1.0, 0.2236], ["N", 0.1667, 0.1667, 0.2236], ["N", 0.3333, 0.5, 0.2236], ["N", 0.5, 0.8333, 0.2236], ["N", 0.5, 0.3333, 0.2236], ["N", 0.6667, 0.6667, 0.2236], ["N", 0.8333, 1.0, 0.2236], ["N", 0.6667, 0.1667, 0.2236], ["N", 0.8333, 0.5, 0.2236], ["N", 0.0, 0.8333, 0.2236], ["N", 1.0, 0.3333, 0.2236], ["H", 0.3333, 1.0, 0.2442], ["H", 0.1667, 0.1667, 0.2442], ["H", 0.3333, 0.5, 0.2442], ["H", 0.5, 0.8333, 0.2442], ["H", 0.6667, 0.6667, 0.2442], ["H", 0.6667, 0.1667, 0.2442], ["H", 0.8333, 0.5, 0.2442], ["H", 0.0, 0.8333, 0.2442], ["H", 1.0, 0.3333, 0.2442], ["Zn", 0.0146, 0.3924, 0.8368], ["Mg", 0.787, 0.4186, 0.8871], ["O", 0.7313, 0.8713, 0.8167], ["Mg", 0.5617, 0.5927, 0.7424], ["Mg", 0.1953, 0.5077, 0.946], ["O", 0.155, 0.5883, 0.7002], ["O", 0.3428, 0.8451, 0.6641], ["Mg", 0.2537, 0.902, 0.8888], ["Mg", 0.0113, 0.1772, 0.946], ["N", 0.444, 0.8401, 0.8151], ["Mg", 0.0754, 0.2937, 0.6703], ["O", 0.1828, 0.734, 0.8525], ["Mg", 0.2866, 0.172, 0.6813], ["Mg", 0.1691, 0.8449, 0.6759], ["Mg", 0.0773, 0.9822, 0.7254], ["O", 0.0123, 0.4949, 0.9596], ["Mg", 0.9895, 0.4255, 0.724], ["Zn", 0.1259, 0.9747, 0.8543], ["O", 0.1897, 0.8498, 0.7958], ["O", 0.1649, 0.8337, 0.6076], ["Mg", 0.5102, 0.5099, 0.8476], ["Mg", 0.3018, 0.6505, 0.8328], ["O", 0.7346, 0.6548, 0.7141], ["Mg", 0.3183, 0.9078, 0.8307], ["O", 0.9149, 0.5811, 0.9101], ["O", 0.982, 0.2645, 0.7049], ["Zn", 0.0559, 0.0557, 0.9], ["Mg", 0.141, 0.4888, 0.6188], ["Mg", 0.2194, 0.4114, 0.7865], ["N", 0.8828, 0.653, 0.8048], ["Mg", 0.8998, 0.221, 0.8838], ["Mg", 0.3848, 0.2398, 0.8319], ["O", 0.9741, 0.2042, 0.8433], ["O", 0.0115, 0.4003, 0.6493], ["N", 0.7027, 0.5398, 0.8693], ["N", 0.3459, 0.1701, 0.6101], ["O", 0.7831, 0.783, 0.6605], ["Mg", 0.5118, 0.6725, 0.9448], ["Mg", 0.3488, 0.8412, 0.9421], ["Mg", 0.7793, 0.516, 0.7314], ["Mg", 0.3817, 0.6852, 0.8963], ["Zn", 0.4405, 0.3758, 0.7809], ["O", 0.4609, 0.6551, 0.7143], ["Mg", 0.0694, 0.6671, 0.819], ["O", 0.5821, 0.9891, 0.7639], ["Mg", 0.54, 0.8526, 0.7343], ["O", 0.8388, 0.6567, 0.963], ["O", 0.2746, 0.3254, 0.663], ["Mg", 0.3306, 0.8316, 0.6228], ["Zn", 0.6866, 0.8481, 0.8958], ["Mg", 0.1644, 0.7228, 0.7276], ["Mg", 0.3475, 0.6803, 0.6835], ["Mg", 0.7162, 0.4638, 0.7905], ["O", 0.646, 0.1629, 0.6514], ["Mg", 0.8411, 0.3298, 0.6237], ["O", 0.3454, 0.6784, 0.9626], ["Mg", 0.664, 0.4956, 0.9482], ["O", 0.0118, 0.9803, 0.826], ["Mg", 0.0731, 0.6141, 0.8849], ["Mg", 0.6336, 0.7586, 0.6872], ["O", 0.4932, 0.501, 0.6075], ["O", 0.3953, 0.0902, 0.7664], ["O", 0.4607, 0.1573, 0.6935], ["O", 0.3361, 0.1726, 0.9617], ["O", 0.5517, 0.415, 0.8159], ["Mg", 0.1645, 0.0032, 0.6222], ["O", 0.4785, 0.6522, 0.6604], ["N", 0.711, 0.9921, 0.8715], ["O", 0.8164, 0.6546, 0.6066], ["O", 0.182, 0.3399, 0.9628], ["O", 0.6158, 0.4507, 0.7563], ["O", 0.7782, 0.3329, 0.7794], ["O", 0.9929, 0.8996, 0.7625], ["Mg", 0.6069, 0.1681, 0.7696], ["Mg", 0.9947, 0.5187, 0.6753], ["O", 0.9788, 0.6005, 0.7448], ["Mg", 0.5895, 0.0458, 0.8971], ["Mg", 0.8138, 0.821, 0.6215], ["O", 0.3319, 0.764, 0.7465], ["O", 0.8223, 0.4326, 0.6992], ["Mg", 0.8196, 0.8165, 0.9496], ["N", 0.6927, 0.7077, 0.9165], ["Mg", 0.9919, 0.6721, 0.6207], ["N", 0.0527, 0.8911, 0.8904], ["O", 0.955, 0.4224, 0.8708], ["N", 0.1076, 0.4007, 0.7532], ["O", 0.4965, 0.0076, 0.9628], ["Mg", 0.2065, 0.0391, 0.7854], ["N", 0.1246, 0.5137, 0.8091], ["Mg", 0.6548, 0.9846, 0.9513], ["O", 0.6707, 0.3332, 0.9618], ["Mg", 0.8271, 0.3211, 0.9439], ["O", 0.6583, 0.7879, 0.7568], ["O", 0.6562, 0.8405, 0.608], ["O", 0.6775, 0.3368, 0.6063], ["O", 0.1498, 0.3235, 0.6061], ["O", 0.628, 0.4566, 0.6607], ["Mg", 0.3767, 0.8927, 0.7767], ["O", 0.8285, 0.1681, 0.6051], ["N", 0.3153, 0.6583, 0.6084], ["N", 0.9963, 0.9938, 0.9589], ["Zn", 0.3135, 0.3176, 0.6206], ["Mg", 0.8752, 0.842, 0.8004], ["N", 0.2561, 0.2379, 0.7989], ["Zn", 0.1057, 0.1886, 0.8218], ["O", 0.1899, 0.8999, 0.7152], ["Zn", 0.1645, 0.997, 0.952], ["O", 0.5274, 0.8587, 0.9183], ["Mg", 0.8194, 0.8275, 0.7374], ["O", 0.9827, 0.5051, 0.6041], ["Mg", 0.8006, 0.63, 0.6772], ["O", 0.3448, 0.5172, 0.9183], ["O", 0.3804, 0.5877, 0.8616], ["O", 0.9109, 0.962, 0.7089], ["Mg", 0.8559, 0.0011, 0.8434], ["Zn", 0.5835, 0.9022, 0.8418], ["O", 0.99, 0.6789, 0.661], ["Mg", 0.3518, 0.3528, 0.9448], ["Mg", 0.412, 0.2036, 0.8876], ["Mg", 0.6073, 0.8609, 0.7884], ["Mg", 0.6519, 0.4864, 0.6207], ["Mg", 0.2556, 0.3859, 0.8863], ["Mg", 0.3014, 0.575, 0.7415], ["Mg", 0.3564, 0.0898, 0.7279], ["Zn", 0.9776, 0.4151, 0.7796], ["Mg", 0.6465, 0.3032, 0.6791], ["Mg", 0.4986, 0.1749, 0.9434], ["N", 0.9881, 0.9829, 0.6078], ["N", 0.0702, 0.2274, 0.9047], ["Mg", 0.9826, 0.1488, 0.6199], ["Zn", 0.7904, 0.5999, 0.8373], ["N", 0.3316, 0.0607, 0.854], ["O", 0.5034, 0.3477, 0.919], ["O", 0.2343, 0.7261, 0.9085], ["Zn", 0.9587, 0.9532, 0.6689], ["Zn", 0.5762, 0.524, 0.8994], ["Mg", 0.0052, 0.6591, 0.9452], ["Zn", 0.5122, 0.0118, 0.6783], ["O", 0.9254, 0.1058, 0.6579], ["Zn", 0.4641, 0.4762, 0.6659], ["O", 0.152, 0.001, 0.6626], ["Zn", 0.1221, 0.2658, 0.7316], ["Mg", 0.6701, 0.0183, 0.6241], ["O", 0.4984, 0.9943, 0.6066], ["O", 0.3989, 0.518, 0.7677], ["O", 0.7405, 0.241, 0.9057], ["O", 0.6631, 0.8263, 0.9659], ["Mg", 0.4872, 0.6676, 0.6213], ["Mg", 0.8577, 0.711, 0.8943], ["Mg", 0.0153, 0.7389, 0.7725], ["N", 0.832, 0.16, 0.9596], ["Mg", 0.8339, 0.0789, 0.6945], ["O", 0.6275, 0.9427, 0.6971], ["O", 0.509, 0.5093, 0.9641], ["O", 0.2254, 0.1736, 0.7206], ["Mg", 0.5184, 0.1676, 0.6216], ["O", 0.3785, 0.3365, 0.8663], ["O", 0.417, 0.0512, 0.9097], ["O", 0.1747, 0.8287, 0.9607]]}, "definitions": "The barrier for holes is the channel's valence edge less the insulator's, and that for electrons is the insulator's conduction edge less the channel's. By our own rule, the glass's valence edge passes over one filled level for every 20 anions, which in oxides usually puts it 0.2 to 0.7 eV under the highest, and with nitrogen can put it further. Its conduction edge passes over up to as many empty levels that are spread over fewer than ten atoms.", "notes_on_the_results": {"known_limit": "Against 12 measured cases on GaN and SiC, ten of this method's conduction edges were within about 0.8 eV, as often high as low. MgO's was about 3 eV too low, and that of an oxide of Al and Ti 1.5 eV too high. So a change in the barrier for electrons between insulators was no better than predicting none. "}, "run_times": ["r²SCAN and HSE06 on the channel's crystal (4 atoms): 11 s on 16 vCPUs (Intel Xeon).", "melt, quench and vibrations of the glass with PET-MAD, 6 runs (143 atoms): 3,394 to 4,141 s each on 4 vCPUs (AMD EPYC).", "r²SCAN relaxation of the glass in the DFT code, 6 runs (143 atoms): 198 to 308 s each on 16 vCPUs (AMD EPYC, Intel Xeon).", "levels of the glass in the DFT code, once with HSE06 and twice with dielectric-dependent PBE0, 6 runs (143 atoms): 400 to 1,102 s each on 16 vCPUs (AMD EPYC, Intel Xeon).", "melt and quench of the insulator on the channel with PET-MAD, 10 runs (327 atoms): 713 to 2,535 s each on 16 vCPUs (AMD EPYC, Intel Xeon).", "r²SCAN relaxation of the stack in the DFT code, 10 runs (417 atoms): 331 to 1,284 s each on 16 vCPUs (AMD EPYC, Intel Xeon)."]}